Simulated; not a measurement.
{"formula": "Ca2GeB2O7", "space_group": "P-42_1m", "property": "Seebeck coefficient against doping and temperature", "of": {"carriers": "holes"}, "method": {"name": "Boltzmann equation at a constant relaxation time, on r²SCAN's bands with spin–orbit coupling", "program": "The DFT code and BoltzTraP2 26.3.1", "known_error": "In our only tests with gaps over 1 eV in r²SCAN, on three oxides and TiCoSb, whose gaps reach 2.2 eV, it fell short of all 14 measured coefficients, typically by a third."}, "notes": ["BoltzTraP2 interpolated the bands from 72 k-points that symmetry leaves distinct, and misses further points near the edges by about 2 meV.", "Each mass is that of one parabolic band with as many holes and the same conductivity or Seebeck coefficient.", "The values without an axis are for grains of all orientations side by side.", "While one sign of carrier conducts, the coefficient depends on how the relaxation time changes with energy, and not on its length. The second set of values has scattering in proportion to the density of states, which in doped crystals missed measurements by more, nearly always falling short, and sometimes had the wrong sign.", "Doping only moves the Fermi level in the static crystal's bands, which is crude at 10²¹ per cm³. Phonon drag and polarons are left out, and whether the crystal can be so doped or so heated isn't calculated.", "The remaining notes are on the crystal's structure and ground state.", "The gap in r²SCAN is typically 20 to 30% too narrow, by our tests."], "caution": "Some of these results are doubtful; see the notes after them.", "values": {"net_doping_per_cm3": [1e+18, 1e+19, 1e+20, 1e+21], "seebeck_coefficient_microvolt_per_K": {"300 K": [821, 623, 425, 227], "600 K": [880, 682, 483, 285], "900 K": [918, 720, 521, 324]}, "seebeck_coefficient_with_scattering_by_density_of_states_microvolt_per_K": {"300 K": [786, 587, 389, 195], "600 K": [875, 677, 479, 284], "900 K": [932, 734, 535, 339]}, "seebeck_coefficient_by_axis_microvolt_per_K": {"a": {"300 K": [824, 626, 427, 228], "600 K": [862, 664, 465, 265], "900 K": [892, 693, 495, 296]}, "c": {"300 K": [816, 618, 420, 225], "600 K": [906, 708, 510, 314], "900 K": [948, 750, 552, 354]}}, "conductivity_over_relaxation_time_1e18_per_ohm_m_s": {"300 K": [0.0034, 0.034, 0.34, 3.3], "600 K": [0.0023, 0.023, 0.23, 2.2], "900 K": [0.0018, 0.018, 0.18, 1.8]}, "conductivity_over_relaxation_time_by_axis_1e18_per_ohm_m_s": {"a": {"300 K": [0.0032, 0.032, 0.32, 3.1], "600 K": [0.002, 0.02, 0.2, 1.9], "900 K": [0.0015, 0.015, 0.15, 1.4]}, "c": {"300 K": [0.0039, 0.039, 0.38, 3.6], "600 K": [0.0028, 0.028, 0.28, 2.7], "900 K": [0.0026, 0.026, 0.26, 2.5]}}, "fermi_level_below_the_valence_band_top_eV": {"300 K": [-0.2, -0.14, -0.08, -0.01], "600 K": [-0.44, -0.32, -0.2, -0.08], "900 K": [-0.7, -0.52, -0.34, -0.16]}, "conductivity_mass_in_electron_masses": {"300 K": [8.2, 8.2, 8.2, 8.6], "600 K": [12, 12, 12, 13], "900 K": [15, 15, 15, 16]}, "seebeck_mass_in_electron_masses": {"300 K": [13, 13, 13, 12], "600 K": [10, 10, 10, 9.8], "900 K": [8.9, 8.9, 8.9, 8.8]}, "highest_power_factor_over_relaxation_time_1e10_W_per_m_K2_s": {"300 K": 17, "600 K": 18, "900 K": 19}, "doping_at_that_power_factor_per_cm3": {"300 K": 1e+21, "600 K": 1e+21, "900 K": 1e+21}, "seebeck_coefficient_at_that_power_factor_microvolt_per_K": {"300 K": 227, "600 K": 285, "900 K": 324}, "gap_of_these_bands_eV": 5.28}, "structure": {"cell": {"a": 7.247, "c": 4.814}, "sites": [["Ca", "4e", 0.1595, 0.6595, 0.4907], ["Ge", "2a", 0, 0, 0], ["B", "4e", 0.3687, 0.8687, 0.0459], ["O", "2c", 0, 0.5, 0.838], ["O", "4e", 0.355, 0.855, 0.76], ["O", "8f", 0.0792, 0.1851, 0.7978]], "relaxed_in": "r²SCAN", "starting_structure": "a guess, made by putting other elements into another crystal's structure, and relaxing or resizing it with learned potentials"}, "ground_state": {"method": "r²SCAN", "program": "dft", "energy_above_hull_meV_per_atom": 0, "magnetic_order": "none"}, "notes_on_the_results": {"notes": ["The holes are so heavy that they may hop rather than move in bands, which the calculation assumes.", "The bands have a gap of 5.28 eV, against a gap of 5.28 eV without spin–orbit coupling.", "Within 0.3 eV of their top, the valence bands have maxima at Z (one valley), at M (one valley, shared by 2 bands), at R (2 valleys, 0.02 eV lower), at Z (one valley, shared by 2 bands, 0.06 eV lower) and further off at other points. Valleys with a barrier of under 15 meV between them count as one.", "The highest power factor is sought among the dopings of 10¹⁷ to 10²¹ per cm³ that give the coefficient the carriers' own sign, and leave the Fermi level within 0.5 eV of the gap. At 300, 600 and 900 K it is still rising at one of those limits."]}, "run_times": {"this_property": ["r²SCAN+SOC single point with band energies, 3 runs (24 atoms, 48 k-points): from 24 s (bands at 20 k-points) to 65 s (bands at 66 k-points) on 16 vCPUs (AMD EPYC), summing to 2.0 min.", "BoltzTraP2, band interpolation and Boltzmann transport (24 atoms, 26 bands, 72 irreducible k-points): 7 s on 4 vCPUs (AMD EPYC).", "BoltzTraP2, band interpolation and search for valleys (24 atoms, 26 bands, 72 irreducible k-points): 3 s on 4 vCPUs (AMD EPYC).", "Together these used 33 vCPU-minutes."]}}